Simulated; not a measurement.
{"formula": "AlTaO4", "space_group": "Pbcn", "property": "point defect", "of": {"defect": "Si on Al's site"}, "method": {"name": "r²SCAN supercell at one k-point, searched from several starting structures in PBEsol, relaxed in VASP, given its energies by single points in our DFT code, corrected for its size, and set against HSE06's band edges", "program": "VASP 6.6.1 for the supercells' structures, with our DFT code for their energies, our DFT code for the band edges and the permittivity, and pydefect 0.10.1 for the correction", "known_error": "Twenty donors' levels were 0.15 eV from measured ones on average, but the seven deeper than 0.1 eV were 0.4 off and the worst 1.4; formation energies were 0.5 eV off for Schottky and Frenkel pairs, nearly all in halides, and a like calculation of neutral oxygen vacancies was 0.8 eV off. All those tests but the oxygen vacancies' had VASP's energies for the supercells, and not our DFT code's. The cells weren't relaxed again in our DFT code, which would usually change the energies only slightly. A capture's relaxation and emission peak are more sensitive to that."}, "notes": ["Charges from +1 to −1 were calculated, in a supercell of 96 atoms whose images lie 9.5 Å apart. There, at one mean-value k-point, away from Γ, VASP relaxed eight defect structures with PBEsol, and then, with r²SCAN, the best at each charge that the defect held. A relaxation stops, often at its first step in the second functional, once it is predicted to gain under 4 meV more in the first or 8 meV in the second, and that gain is counted. One that runs out of steps may have up to 50 meV left. The size correction (after Kumagai and Oba) uses a static permittivity of 17 to 46 by axis.", "Only the nearest neighbours are listed, so longer bonds may be left out. In such a compound of Ta, HSE06's gap may be too wide as well as too narrow, and the levels' depths err with it. The edges' error also passes into the formation energies of charged states, and of those with a shallow or localised carrier.", "The remaining notes are on the crystal's structure and ground state.", "In a wide-gap oxide of Ti, V, Nb, Ta, Mo or W, the gap in r²SCAN is typically 0 to 15% below the measured edge of absorption, by our tests."], "caution": "Some of these results are doubtful; see the notes after them.", "values": {"host_band_gap_eV": 4.96, "stable_charges": [1, 0], "further_charges_may_be_stable": true, "transition_levels": [{"charges": "+1/0", "above_valence_band_eV": 4.49, "below_conduction_band_eV": 0.46, "kind": "electron localised at the defect"}], "formation_energy_with_fermi_level_at_valence_band_top_eV": {"+1": -3.35, "0": 1.14}, "formation_energy_with_fermi_level_in_mid_gap_eV": -0.88, "growth_for_these_energies": {"favours_the_defect": "most", "chemical_potentials_from_elements_at_0_K_eV": {"Si": -0.86, "Al": -2.28}, "in_equilibrium_with": ["solid Ta₂O₅ (structure by analogy)", "solid SiO₂ from the Materials Project", "solid Ta₅Si₃ from the Materials Project"]}, "unpaired_electrons": {"+1": 0, "0": 1}, "capture_of_a_carrier": {"charge_before": 0, "captures": "hole", "zero_phonon_line_eV": 4.49, "relaxation_energy_eV": 0.78, "mean_phonon_energy_meV": 93, "huang_rhys_factor": 8.4, "classical_barrier_to_nonradiative_capture_eV": 4.43, "emission_peak_if_radiative_eV": 3.71, "emission_width_at_300_K_eV": 0.65}}, "structure": {"cell": {"a": 4.473, "b": 11.286, "c": 4.759}, "sites": [["Al", "4c", 0, 0.0651, 0.25], ["Ta", "4c", 0, 0.3319, 0.25], ["O", "8d", 0.2261, 0.1873, 0.081], ["O", "8d", 0.2329, 0.0573, 0.5771]], "relaxed_in": "r²SCAN", "starting_structure": "a measured one from the Crystallography Open Database"}, "ground_state": {"method": "r²SCAN", "program": "our DFT code", "energy_above_hull_meV_per_atom": 0, "magnetic_order": "none"}, "notes_on_the_results": {"notes": ["Aligned by the mean electrostatic potential, HSE06's valence-band top lies 0.79 eV below r²SCAN's, and its conduction-band bottom 0.28 eV above r²SCAN's, whose gap is 3.88 eV with the supercell's settings. These values leave out spin–orbit coupling, which narrows the ground state's gap by 0.02 eV. Unless it is said below, a deep level stays put while those edges move, so its depth changes by that edge's shift.", "The formation energies and levels are from single points in our DFT code with r²SCAN, at the same k-point, on the structures that VASP relaxed: the perfect cell's and the defect's at a charge of +1, and also as the trapped electron distorts it. The elements' energies are our DFT code's too, as the chemical potentials are. The structures, the spins, the orbitals that decide which states count and the relaxation that follows a capture are VASP's. So are r²SCAN's own gap and band edges above, and the energy by which the perfect crystal traps a carrier, which therefore compares only roughly with the energies here.", "At the level (+1/0) the electron is localised on a single Ta (one with 6 O neighbours). Its energy is taken from the orbital that it fills, in the distorted cell with that orbital empty, since r²SCAN would spread it out, and moves with the conduction-band bottom from r²SCAN to HSE06. It isn't known whether the defect can turn negative, since no starting structure put a second electron into the first one's distortion.", "At a charge of +1, it has 6 O at 1.78 to 1.82 Å, where Al had 6 O at 1.88 to 1.92 Å. At a charge of 0 the defect has the localised electron. 74% of its orbital is on one Ta. The Ta's 6 bonds to O, of 1.91 to 2.07 Å, lengthen by between 0.03 and 0.08 Å.", "At a charge of 0 the defect can capture a hole from the valence-band top, which frees 4.49 eV. The atoms then move, by 1.2 amu^½ Å in mass-weighted distance, and give 0.78 eV to phonons, so the emission peaks at 3.71 eV. Of that relaxation, 0.31 eV is the correction for the cell's size, mostly for the ions' polarisation beyond it. The motion and its forces are only those within the cell. By the forces that set off that motion, the phonons' mean energy is 93 meV, and so the Huang–Rhys factor is 8.4. That makes the band 0.63 eV wide at half its height in the cold, and 0.65 eV at 300 K. The two states' parabolas cross 4.4 eV up, which is the classical barrier to capture without light. Any error in HSE06's gap passes into these energies. Stiff modes rule the phonons' mean energy, so the Huang–Rhys factor is a lower bound. The hole is taken from its band's edge, though by this method it first traps itself in this crystal, by 0.70 eV, which would lower the zero-phonon line by as much. In our tests in GaN, this method's emission peaks were 0.15 to 0.9 eV too low.", "At a charge of −1 the extra electrons spread widely from each of the search's usual starting structures that settled in PBEsol, whose conduction band lies too low. So four distorted starting structures were relaxed again at a k-point where that band lies 0.19 eV higher. None gave a settled structure with those electrons localised in the gap. A DX centre isn't ruled out.", "By this method an electron also traps itself in the perfect crystal, by 0.25 eV, so no more than the rest of its depth binds it to the defect.", "O₂ is taken as no richer than at 1000 K and 1 bar, and all else is at 0 K. With the Fermi level less than 3.35 eV above the valence-band top its energy is below zero, so it would form until it had pushed the Fermi level back."]}, "run_times": {"this_property": ["Our DFT code, r²SCAN single point, 4 runs: from 12 s (24 atoms, 40 k-points) to 28 s (96 atoms, 1 k-point) on 4 vCPUs (Intel Xeon), summing to 92 s.", "Our DFT code, HSE06 single point with band energies (24 atoms, 30 k-points, bands at 3 k-points): 61 s on 16 vCPUs (AMD EPYC).", "Our DFT code, r²SCAN single point with band energies, 2 runs (24 atoms, 108 k-points): 14 s (bands at 4 k-points) and 30 s (bands at 14 k-points) on 4 vCPUs.", "Our DFT code, r²SCAN DFPT Γ-point phonons, permittivity and Born charges with their ground state (24 atoms, 40 k-points, further k-points of its own for the field's response): 39 s on 16 vCPUs (AMD EPYC).", "pydefect, finite-size charge corrections, 16 runs: 2 to 4 s each on 4 vCPUs, summing to 49 s.", "Its runs, timed or not, include those on the perfect crystal, and any on an element, but not those behind its hull of competing phases."]}}